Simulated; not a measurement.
{"formula": "Ca5Cu4", "space_group": "P2_1/c", "property": "relaxed structure and formation energy", "method": {"name": "r²SCAN", "program": "dft", "known_error": "On alloys and other crystals with few anions or none in our tests, it missed measured formation enthalpies by 0.05 eV per atom and volumes by 1.5% on average. Its competing phases and elements may have used any of our builds. Put on one zero, their energies agreed within 0.13 meV per atom in nine of ten, but about one magnetic run in fifty ended in another state."}, "notes": ["A learned potential took the relaxation's first steps, and DFT finished it. No distortion of lower symmetry was looked for, except any that an order of spins or orbitals brings, so the crystal may be unstable against one.", "The hull is built from a list of measured and predicted phases of these elements, in the same method. Most of those were relaxed by a learned potential and then loosely by DFT, which in a few left the potential's cell as it was.", "In our tests the cohesive energies of 22 transition metals missed by 0.4 eV per atom on average, and a compound carries its elements' errors in proportion.", "The states at the Fermi level are averaged over about 0.1 eV.", "A label such as Ca1 counts that element's sites, in the structure's order.", "The formation energy is relative to fcc Ca and fcc Cu.", "Our list of phases has no other structure of this formula, so none was compared."], "structure": {"cell": {"a": 7.848, "b": 7.806, "c": 7.718, "beta": 105.41}, "sites": [["Ca", "2a", 0, 0, 0], ["Ca", "4e", 0.2644, 0.1765, 0.7446], ["Ca", "4e", 0.2975, 0.6802, 0.9055], ["Cu", "4e", 0.0029, 0.6095, 0.1097], ["Cu", "4e", 0.4155, 0.0226, 0.1058]], "relaxed_in": "r²SCAN", "before_relaxation": {"source": "a guess, made by putting other elements into another crystal's structure, and relaxing or resizing it with learned potentials", "space_group": "P2_1/c", "cell": {"a": 7.873, "b": 7.849, "c": 7.679, "beta": 105.49}, "sites": [["Ca", "2a", 0, 0, 0], ["Ca", "4e", 0.2661, 0.1769, 0.7443], ["Ca", "4e", 0.2995, 0.6796, 0.9089], ["Cu", "4e", 0.0043, 0.61, 0.1089], ["Cu", "4e", 0.4136, 0.0218, 0.1052]]}}, "values": {"formation_energy_eV_per_atom": -0.061, "energy_above_hull_meV_per_atom": 39, "cohesive_energy_eV_per_atom": 2.95, "band_gap_eV": 0.0, "states_at_fermi_level_per_eV_per_atom": 0.5, "unenhanced_sommerfeld_coefficient_mJ_per_K2_per_mol_of_atoms": 1.17, "density_g_per_cm3": 3.31, "volume_Å3_per_atom": 25.32, "magnetic_order": "none", "dimensions_of_bonding": 3, "is_polar": false, "nearest_neighbours_Å": {"Cu–Cu": 2.39, "Ca–Cu": 2.92}, "neighbours": {"Ca1": "6 Cu (2 at 3.14, 2 at 3.15 and 2 at 3.16 Å) and 8 Ca at 3.49 to 3.65 Å", "Ca2": "6 Cu at 2.92 to 3.12 Å and 9 Ca at 3.49 to 4.11 Å", "Ca3": "6 Cu at 3.10 to 3.25 Å and 9 Ca at 3.62 to 4.11 Å [1 more Cu at 4.04 Å]", "Cu1": "1 Cu at 2.40 Å and 8 Ca at 3.02 to 3.25 Å", "Cu2": "1 Cu at 2.39 Å and 7 Ca at 2.92 to 3.25 Å"}, "lowest_mixture_of_other_formulas": [{"formula": "CaCu", "space_group": "P2_1/m", "share_of_atoms": 0.667, "formation_energy_eV_per_atom": -0.108, "structure_is_from": "the Materials Project"}, {"formula": "Ca2Cu", "space_group": "Pnma", "share_of_atoms": 0.333, "formation_energy_eV_per_atom": -0.084, "structure_is_from": "the Materials Project"}], "energy_above_that_mixture_meV_per_atom": 39}, "notes_on_the_results": {"notes": ["The relaxed crystal is itself among the listed phases, one built by analogy with a form of Ca₅Au₄.", "No lower state came from starting with parallel spins."]}, "run_times": {"relaxation_and_ground_state": ["The learned potential PET-MAD, first guess at the structure, which DFT may not use (18 atoms): 21 s on 4 vCPUs (AMD EPYC).", "r²SCAN single point (18 atoms, 3×3×3 k-mesh, spin-polarised): 88 s on 4 vCPUs (Intel Xeon).", "r²SCAN single point, 4 runs (18 atoms): from 8 s (72 k-points, light settings) to 12 s (192 k-points) on 16 vCPUs, summing to 41 s.", "r²SCAN relaxation (18 atoms, 90 k-points, 4 steps): 22 s on 16 vCPUs (Intel Xeon).", "r²SCAN single point with band energies (18 atoms, 5×5×5 k-mesh, bands at 180 k-points): 18 s on 16 vCPUs (AMD EPYC).", "Together these used 29 vCPU-minutes."]}}